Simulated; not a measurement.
{"formula": "BaFeSi4O10", "space_group": "P4/ncc", "property": "the elastic constants, and the bulk, shear and Young's moduli, in a hybrid", "method": {"name": "small strains in a hybrid, starting from the crystal as relaxed in B3LYP", "program": "dft", "run_in": "B3LYP", "as_run": ["The DFT code strained the relaxed crystal in B3LYP. Its stresses aren't corrected for its coarse k-mesh, since we make no such correction for a magnetic insulator."], "by_quantity": ["bulk modulus: B3LYP, Hill's mean"], "in_general": "The crystal is strained slightly along each independent direction, in the hybrid that relaxed it and its own magnetic order. Each cell's atoms are relaxed on a coarse k-mesh, and r²SCAN's change of stress on a fine one corrects for that, except in a magnetic or correlated insulator, or where a strain nearly closes r²SCAN's gap. The moduli are Hill's means at 0 K. The DFT code relaxes the crystal and each strained cell's atoms, and gives the stresses. Our own scripts combine them and fit the constants."}, "notes": ["The DFT code strained the relaxed crystal in B3LYP. Its stresses aren't corrected for its coarse k-mesh, since we make no such correction for a magnetic insulator."], "structure": {"origin_choice": 2, "cell": {"a": 7.579, "c": 16.454}, "sites": [["Ba", "4b", 0.75, 0.25, 0], ["Fe", "4c", 0.25, 0.25, 0.0945], ["Si", "16g", 0.0167, 0.0678, 0.3441], ["O", "8f", 0.5299, 0.4701, 0.25], ["O", "16g", 0.0043, 0.2194, 0.8612], ["O", "16g", 0.0222, 0.1144, 0.0928]], "relaxed_in": "B3LYP", "starting_structure": "a measured one from the Crystallography Open Database"}, "values": {"bulk_modulus_in_GPa": 85, "shear_modulus_in_GPa": 30, "Young's_modulus_in_GPa": 80}, "notes_on_the_results": {"notes": ["Elastic constants in GPa (atoms relaxed under strains of about 1%, x along a and y in the plane of a and b): C₁₁ = 176, C₁₂ = 79.0, C₁₃ = 52.4, C₃₃ = 94.0, C₄₄ = 17.3, C₆₆ = 44.9.", "A polycrystal, by Hill's mean: bulk modulus 84.8 GPa, shear modulus 30.0 GPa, Young's modulus 80.4 GPa, Poisson's ratio 0.34."]}, "run_times": {"this_calculation": ["B3LYP relaxation in a fixed cell for the elastic constants, 5 runs (64 atoms, 4 k-points, spin-polarised): from 62 s (4 steps) to 3.1 min (6 steps) on 32 vCPUs, summing to 8.8 min."]}}